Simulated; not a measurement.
{"formula": "Al4Sb3As", "space_group": "P-43m", "property": "point defect", "of": {"defect": "interstitial H"}, "method": {"name": "r²SCAN+rVV10 supercell at one k-point, searched from several starting structures in PBEsol, corrected for its size, and set against HSE06's band edges, with the energies of the states that are stable or nearly so from a larger supercell of 96 atoms", "program": "VASP 6.6.1, with our DFT code for the band edges and the permittivity, and pydefect 0.10.1 for the correction", "known_error": "Hydrogen's levels were 0.07 eV from measured ones on average in eight semiconductors; formation energies were 0.5 eV off for Schottky and Frenkel pairs, nearly all in halides, and a like calculation of neutral oxygen vacancies was 0.8 eV off; those tests had no larger supercell."}, "notes": ["Charges from +1 to −1 were calculated, in a supercell of 48 atoms whose images lie 10.5 Å apart. There, at one mean-value k-point, away from Γ, VASP relaxed 14 defect structures with PBEsol, and then, with r²SCAN+rVV10, the best at each charge that the defect held. A relaxation stops, often at its first step in the second functional, once it is predicted to gain under 4 meV more in the first or 8 meV in the second, and that gain is counted. One that runs out of steps may have up to 50 meV left. The size correction (after Kumagai and Oba) uses a static permittivity of 11.3.", "H₂ is taken as no richer than at 1000 K and 1 bar, and all else is at 0 K.", "Only its likeliest places were calculated, so a lower one may have been missed. Only the nearest neighbours are listed, so longer bonds may be left out.", "The remaining notes are on the crystal's structure and ground state.", "Without spin–orbit coupling, a narrow gap in r²SCAN+rVV10 of a compound of Sb, Te, Hg or Tl can be too wide as well as too narrow.", "With spin–orbit coupling a gap in r²SCAN+rVV10 is usually too narrow, so it needn't be nearer the real one than the gap without."], "values": {"host_band_gap_eV": 1.42, "stable_charges": [1, -1], "transition_levels": [{"charges": "+1/-1", "above_valence_band_eV": 0.56, "below_conduction_band_eV": 0.86}], "formation_energy_with_fermi_level_at_valence_band_top_eV": {"+1": 1.35, "-1": 2.46}, "formation_energy_with_fermi_level_in_mid_gap_eV": 1.75, "growth_for_these_energies": {"favours_the_defect": "most", "chemical_potentials_from_elements_at_0_K_eV": {"H": -0.71}, "in_equilibrium_with": ["H₂ gas at 1000 K and 1 bar"]}}, "structure": {"cell": {"a": 6.035}, "sites": [["Al", "4e", 0.2402, 0.2402, 0.2402], ["Sb", "3c", 0, 0.5, 0.5], ["As", "1a", 0, 0, 0]], "relaxed_in": "r²SCAN+rVV10", "starting_structure": "an ordered model of a disordered alloy, made by putting other elements into a structure from the Materials Project or the Crystallography Open Database and relaxing it with the learned potential PET-OMat"}, "ground_state": {"method": "r²SCAN+rVV10", "program": "our DFT code", "energy_above_hull_meV_per_atom": 25, "magnetic_order": "none"}, "notes_on_the_results": {"notes": ["Aligned by the mean electrostatic potential, HSE06's valence-band top lies 0.21 eV below r²SCAN+rVV10's, and its conduction-band bottom 0.08 eV above r²SCAN+rVV10's, whose gap is 1.13 eV with the supercell's settings. These values leave out spin–orbit coupling, which narrows the ground state's gap by 0.18 eV. Unless it is said below, a deep level stays put while those edges move, so its depth changes by that edge's shift.", "With r²SCAN+rVV10, VASP also relaxed the states that are stable or nearly so in a larger supercell, of 96 atoms whose images lie 14.8 Å apart, and corrected them likewise. That changed their energies by −0.01 eV at +1, +0.05 eV at 0 and −0.05 eV at −1. The results include those changes, while the structures and any other state's energy are the first cell's. Counting from the valence-band top, the first cell alone gave (+1/−1) at 0.58 eV.", "The level (+1/−1) takes more than one electron at once (negative U), and there the charge 0 lies 0.50 eV higher by a hydrogen-like estimate.", "At a charge of +1, it has 1 As at 1.54 Å. At a charge of −1, it has 2 Al at 1.80 to 1.85 Å."]}, "run_times": {"this_property": ["Our DFT code, r²SCAN single point, 2 runs (8 atoms): 6 s (54 k-points) and 7 s (256 k-points) on 4 vCPUs (AMD EPYC).", "Our DFT code, r²SCAN single point with band energies, 3 runs (8 atoms): from 5 s (54 k-points, bands at 4 k-points) to 6 s (5×5×5 k-mesh, bands at 4 k-points) on 4 vCPUs (AMD EPYC), summing to 17 s.", "Our DFT code, HSE06 single point with band energies (8 atoms, 5×5×5 k-mesh, bands at 1 k-point): 32 s on 16 vCPUs (AMD EPYC).", "Our DFT code, r²SCAN DFPT Γ-point phonons, permittivity and Born charges with their ground state (8 atoms, 5×5×5 k-mesh, 5×5×5 k-mesh for the density and further k-points of its own for the field's response): 25 s on 16 vCPUs (AMD EPYC).", "pydefect, finite-size charge corrections, 18 runs: 2 to 3 s each on 4 vCPUs, summing to 37 s.", "Its runs, timed or not, include those on the perfect crystal, and any on an element, but not those behind its hull of competing phases."]}}